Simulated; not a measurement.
{"formula": "Ti5Rh6Sn", "space_group": "Immm", "property": "magnetic moments under pressure", "method": {"name": "r²SCAN, from cells of slightly less and more volume with the shape and atoms relaxed, at 0 K", "program": "dft", "known_error": "In our tests of r²SCAN on three strongly magnetic metals, the net moment's fall with pressure was within 12% of the measured one in two of them, but three times too small in YFe₂, and in 29 crystals whose d ln m/d ln V was 1 or more, another meta-GGA found no magnetic order in half, and typically differed by a factor of two in the rest."}, "notes": ["The values leave out spin–orbit coupling.", "The remaining notes are on the crystal's structure and ground state.", "r²SCAN can give a metal moments that are too large, or that the real one lacks, and can choose the wrong order."], "caution": "Some of these results are doubtful; see the notes after them.", "structure": {"cell": {"a": 4.186, "b": 6.981, "c": 12.359}, "sites": [["Ti", "2a", 0, 0, 0], ["Ti", "4i", 0, 0, 0.3222], ["Ti", "4j", 0.5, 0, 0.1519], ["Rh", "4h", 0, 0.238, 0.5], ["Rh", "8l", 0, 0.2577, 0.1706], ["Sn", "2d", 0.5, 0, 0.5]], "relaxed_in": "r²SCAN", "starting_structure": "a calculated one from the Alexandria database"}, "values": {"log_moment_slope_with_log_volume": 0.88, "hydrostatic_bulk_modulus_GPa": 202}, "ground_state": {"method": "r²SCAN", "program": "dft", "energy_above_hull_meV_per_atom": 32, "magnetic_order": "antiferromagnetic"}, "notes_on_the_results": {"notes": ["With 2% less and more volume (steps of 0.02 in ln V), and the shape and atoms relaxed, in the same magnetic order, the pressure changes by +4.23 and −3.86 GPa, which is a bulk modulus of 202 GPa. Each 1% of volume changes a by 0.37%, b by 0.30% and c by 0.33%.", "The integral of the spin density's size, which is 0.15 μB per atom, changes by −1.76% when squeezed and by +1.76% when stretched, so d ln m/d ln V is 0.88.", "Its elastic constants didn't settle whether the structure is mechanically stable, and these results are for it with its symmetry kept."]}, "run_times": {"this_property": ["r²SCAN relaxation in a fixed cell, 6 runs (24 atoms, 240 k-points, spin-polarised): from 45 s to 2.1 min (both of those: 3 steps) on 16 vCPUs, summing to 6.9 min."]}}